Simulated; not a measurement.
{"formula": "La2CoAu", "space_group": "Amm2", "property": "magnetic ground state among collinear orders", "method": {"name": "r²SCAN", "program": "dft", "known_error": "On metals of V to Ni other than oxides and halides in our tests, it told rightly whether a magnet has a net moment or is an antiferromagnet in 82 of 96, made strong magnets' net moments 14% too large on average, and gave moments to 13 of 22 that have no magnetic order. Its competing phases and elements may have used any of our builds. Put on one zero, their energies agreed within 0.13 meV per atom in nine of ten, but about one magnetic run in fifty ended in another state."}, "notes": ["The values leave out spin–orbit coupling.", "r²SCAN puts the magnetic metals Cr, Fe and Co too low in energy beside many of their compounds, so one that has been made can seem unstable, most of all where that element is among its competing phases."], "values": {"magnetic_order": "none", "kind_of_order_is_decided_in_this_method": true, "net_moment_μB_per_formula_unit": 0.0}, "structure": {"cell": {"a": 4.554, "b": 4.21, "c": 10.402}, "sites": [["La", "2a", 0, 0, 0], ["La", "2b", 0.5, 0, 0.3022], ["Co", "2a", 0, 0, 0.7823], ["Au", "2b", 0.5, 0, 0.5954]], "relaxed_in": "r²SCAN", "starting_structure": "a calculated one from the Alexandria database"}, "ground_state": {"method": "r²SCAN", "program": "dft", "energy_above_hull_meV_per_atom": 151}, "notes_on_the_results": {"notes": ["No lower state came from starting with parallel spins."]}}